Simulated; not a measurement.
{"formula": "LaNbO4", "space_group": "C2/c", "property": "Seebeck coefficient against doping and temperature", "of": {"carriers": "electrons"}, "method": {"name": "Boltzmann equation at a constant relaxation time, on r²SCAN's bands with spin–orbit coupling", "program": "The DFT code and BoltzTraP2 26.3.1", "known_error": "In our only tests with gaps over 1 eV in r²SCAN, on three oxides and TiCoSb, whose gaps reach 2.2 eV, it fell short of all 14 measured coefficients, typically by a third."}, "notes": ["BoltzTraP2 interpolated the bands from 297 k-points that symmetry leaves distinct, and misses further points near the edges by about 2 meV.", "Each mass is that of one parabolic band with as many electrons and the same conductivity or Seebeck coefficient.", "The values without an axis are for grains of all orientations side by side. In so low a symmetry the axes are the conductivity's principal ones, which are found anew at each doping and temperature.", "While one sign of carrier conducts, the coefficient depends on how the relaxation time changes with energy, and not on its length. The second set of values has scattering in proportion to the density of states, which in doped crystals missed measurements by more, nearly always falling short, and sometimes had the wrong sign.", "Doping only moves the Fermi level in the static crystal's bands, which is crude at 10²¹ per cm³. Phonon drag and polarons are left out, and whether the crystal can be so doped or so heated isn't calculated.", "The remaining notes are on the crystal's structure and ground state.", "In a wide-gap oxide of Ti, V, Nb, Ta, Mo or W, the gap in r²SCAN is typically 0 to 15% below the measured edge of absorption, by our tests."], "caution": "Some of these results are doubtful; see the notes after them.", "structure": {"cell": {"a": 7.4, "b": 11.562, "c": 5.24, "beta": 131.51}, "sites": [["La", "4e", 0, 0.1287, 0.25], ["Nb", "4e", 0, 0.6069, 0.25], ["O", "8f", 0.1496, 0.2949, 0.6601], ["O", "8f", 0.2385, 0.4665, 0.1791]], "relaxed_in": "r²SCAN", "starting_structure": "a measured one from the Crystallography Open Database"}, "values": {"net_doping_per_cm3": [1e+18, 1e+19, 1e+20, 1e+21], "seebeck_coefficient_microvolt_per_K": {"300 K": [-663, -465, -272, -112], "600 K": [-757, -558, -361, -174], "900 K": [-798, -600, -402, -207]}, "seebeck_coefficient_with_scattering_by_density_of_states_microvolt_per_K": {"300 K": [-578, -381, -198, -58], "600 K": [-687, -489, -294, -116], "900 K": [-742, -544, -347, -156]}, "seebeck_coefficient_by_axis_microvolt_per_K": {"best conducting": {"300 K": [-664, -467, -273, -114], "600 K": [-760, -562, -365, -178], "900 K": [-802, -604, -406, -210]}, "second": {"300 K": [-670, -473, -280, -118], "600 K": [-764, -565, -368, -179], "900 K": [-802, -604, -406, -210]}, "third": {"300 K": [-650, -452, -259, -96], "600 K": [-737, -539, -342, -153], "900 K": [-781, -583, -385, -190]}}, "conductivity_over_relaxation_time_1e18_per_ohm_m_s": {"300 K": [0.016, 0.16, 1.5, 13], "600 K": [0.012, 0.12, 1.2, 11], "900 K": [0.0096, 0.096, 0.95, 8.7]}, "conductivity_over_relaxation_time_by_axis_1e18_per_ohm_m_s": {"best conducting": {"300 K": [0.024, 0.24, 2.3, 20], "600 K": [0.019, 0.19, 1.9, 17], "900 K": [0.015, 0.15, 1.5, 14]}, "second": {"300 K": [0.013, 0.13, 1.3, 12], "600 K": [0.011, 0.11, 1.1, 10], "900 K": [0.0087, 0.087, 0.87, 8.0]}, "third": {"300 K": [0.01, 0.1, 1.0, 7.8], "600 K": [0.0071, 0.071, 0.7, 5.9], "900 K": [0.005, 0.05, 0.5, 4.4]}}, "fermi_level_above_the_conduction_band_bottom_eV": {"300 K": [-0.13, -0.07, 0.0, 0.09], "600 K": [-0.33, -0.21, -0.09, 0.05], "900 K": [-0.55, -0.37, -0.19, 0.0]}, "conductivity_mass_in_electron_masses": {"300 K": [1.8, 1.8, 1.8, 2.1], "600 K": [2.3, 2.3, 2.3, 2.5], "900 K": [2.9, 2.9, 3.0, 3.2]}, "seebeck_mass_in_electron_masses": {"300 K": [3.7, 3.7, 3.8, 4.1], "600 K": [3.8, 3.8, 3.8, 3.8], "900 K": [3.5, 3.5, 3.5, 3.4]}, "highest_power_factor_over_relaxation_time_1e10_W_per_m_K2_s": {"300 K": 17, "600 K": 33, "900 K": 37}, "doping_at_that_power_factor_per_cm3": {"300 K": 7e+20, "600 K": 1e+21, "900 K": 1e+21}, "seebeck_coefficient_at_that_power_factor_microvolt_per_K": {"300 K": -133, "600 K": -174, "900 K": -207}, "gap_of_these_bands_eV": 4.32}, "ground_state": {"method": "r²SCAN", "program": "dft", "energy_above_hull_meV_per_atom": 0, "magnetic_order": "none"}, "notes_on_the_results": {"notes": ["The bands have a gap of 4.32 eV, against a gap of 4.32 eV without spin–orbit coupling. r²SCAN puts empty f bands too low and filled ones too high, so these results would be unreliable if the narrow f bands of La lay near a band edge, which this calculation doesn't tell.", "Within 0.3 eV of their bottom, the conduction bands have minima at the zone-boundary point k = (0, 1, 0) (one valley) and at a point near k = (0.07, 0, 0.4) (2 valleys, 0.01 eV higher). Here k is in the reciprocal axes of the conventional cell. Valleys with a barrier of under 15 meV between them count as one.", "The highest power factor is sought among the dopings of 10¹⁷ to 10²¹ per cm³ that give the coefficient the carriers' own sign, and leave the Fermi level within 0.5 eV of the gap. At 600 and 900 K it is still rising at one of those limits."]}, "run_times": {"this_property": ["r²SCAN+SOC single point with band energies, 3 runs (12 atoms, 60 k-points): from 21 s (bands at 39 k-points) to 2.2 min (bands at 226 k-points) on 16 vCPUs, summing to 3.1 min.", "BoltzTraP2, band interpolation and Boltzmann transport (12 atoms, 14 bands, 297 irreducible k-points): 8 s on 4 vCPUs (Intel Xeon).", "BoltzTraP2, band interpolation and search for valleys (12 atoms, 14 bands, 297 irreducible k-points): 3 s on 4 vCPUs (Intel Xeon).", "Together these used 50 vCPU-minutes."]}}